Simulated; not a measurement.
{"formula": "Nb2SeS3", "space_group": "P3m1", "property": "plasma frequency and Fermi velocity", "method": {"name": "r²SCAN+rVV10", "program": "The DFT code and BoltzTraP2 26.3.1", "known_error": "In our tests on 28 metals, its plasma frequencies missed the measured ones by 13% in the median and were mostly too high, most of all in the magnets Fe and FeSn, at 1.7 and 2.6 times the measured."}, "notes": ["BoltzTraP2 interpolated the bands from 220 irreducible k-points. The sums over the Fermi surface are at 300 K, without spin–orbit coupling. The plasma frequency is Drude's, unscreened. All electrons are taken to have one mean free path λ, which isn't calculated. Correlations that make electrons heavier are left out.", "These are the figures of the magnetic order that is given, and can change much with that order.", "The remaining notes are on the crystal's structure and ground state.", "r²SCAN+rVV10 can give a metal moments that are too large, or that the real one lacks, and can choose the wrong order."], "caution": "The crystal's structure or ground state is in some doubt; see the notes after the results.", "structure": {"cell": {"a": 3.377, "c": 12.295}, "sites": [["Nb", "1a", 0, 0, 0], ["Nb", "1a", 0, 0, 0.4853], ["Se", "1b", "1/3", "2/3", 0.6258], ["S", "1b", "1/3", "2/3", 0.3621], ["S", "1c", "2/3", "1/3", 0.1257], ["S", "1c", "2/3", "1/3", 0.8741]], "relaxed_in": "r²SCAN+rVV10", "starting_structure": "a calculated one from the Open Quantum Materials Database"}, "values": {"plasma_frequency_eV": 1.71, "rms_fermi_velocity_1e5_m_per_s": 2.14, "resistivity_times_mean_free_path_1e-16_ohm_m2": 45.0, "lowest_plasma_frequency_eV": 1.23, "highest_plasma_frequency_eV": 1.91, "resistivity_times_mean_free_path_along_best_axis_1e-16_ohm_m2": 38.1, "resistivity_times_mean_free_path_along_worst_axis_1e-16_ohm_m2": 70.6, "spin_polarisation_of_current_percent": 28}, "ground_state": {"method": "r²SCAN+rVV10", "program": "dft", "energy_above_hull_meV_per_atom": 11, "magnetic_order": "ferromagnetic", "kind_of_order_is_decided_in_this_method": false}, "notes_on_the_results": {"notes": ["The plasma frequency is 1.91 eV in the ab plane and 1.23 along c, with a root mean square of 1.71.", "The resistivity times λ is 38.1 × 10⁻¹⁶ Ω m² in the ab plane and 70.6 along c, with a harmonic mean of 45.0.", "The mean plasma frequency is 1.37 eV for the majority spin and 1.02 eV for the minority spin, which add in squares. In these sums the two spins have 0.07 and 0.43 states per eV and atom, with root-mean-square velocities of 4.57 and 1.38 × 10⁵ m/s. With one relaxation time, the current's spin polarisation is 28%, in favour of the majority spin.", "The remaining notes are on the crystal's structure and ground state.", "The magnetic order is undecided, since the lowest states are too close to rank with confidence."]}, "run_times": {"this_property": ["r²SCAN+rVV10 single point with band energies, 3 runs (6 atoms, 1,024 k-points, spin-polarised): from 14 s (bands at 88 k-points) to 19 s (bands at 320 k-points) on 16 vCPUs (AMD EPYC), summing to 50 s.", "BoltzTraP2, band interpolation and Boltzmann transport, 2 runs (6 atoms, 6 bands): 4 s (88 irreducible k-points) and 4 s (220 irreducible k-points) on 4 vCPUs (AMD EPYC).", "Together these used 14 vCPU-minutes."]}}